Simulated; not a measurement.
{"formula": "Mg2SiO4", "space_group": "Fd-3m", "property": "point defect", "of": {"defect": "interstitial Mg"}, "method": {"name": "r²SCAN supercell at one k-point, searched from several starting structures in PBEsol, corrected for its size, and set against HSE06's band edges", "program": "VASP 6.6.1, with our DFT code for the band edges and the permittivity, and pydefect 0.10.1 for the correction", "known_error": "This sort of defect wasn't checked systematically, but donors' levels deeper than 0.1 eV were 0.4 eV from measured ones on average, and anion vacancies' 0.6 eV; formation energies were 0.5 eV off for Schottky and Frenkel pairs, nearly all in halides, and a like calculation of neutral oxygen vacancies was 0.8 eV off."}, "notes": ["Charges from +2 to 0 were calculated, in a supercell of 84 atoms whose images lie 9.9 Å apart. There, at one mean-value k-point, away from Γ, VASP relaxed eight defect structures with PBEsol, and then, with r²SCAN, the best at each charge that the defect held. A relaxation stops, often at its first step in the second functional, once it is predicted to gain under 4 meV more in the first or 8 meV in the second, and that gain is counted. One that runs out of steps may have up to 50 meV left. The size correction (after Kumagai and Oba) uses a static permittivity of 7.5.", "Only its likeliest places were calculated, so a lower one may have been missed. Only the nearest neighbours are listed, so longer bonds may be left out. HSE06 often makes so wide a gap too narrow, by a few tenths of an eV or, in the widest, by over 2 eV, so levels may lie further from one edge or both than is given, and one just inside the true gap may be missed. The edges' error also passes into the formation energies of charged states, and of those with a shallow or localised carrier.", "The remaining notes are on the crystal's structure and ground state.", "A real form can lie above another if it is made at high pressure or temperature. DFT can also misrank two forms, as r²SCAN puts rutile above anatase, and hcp Co above bcc.", "The gap in r²SCAN is typically 20 to 30% too narrow, by our tests."], "caution": "Some of these results are doubtful; see the notes after them.", "values": {"host_band_gap_eV": 6.98, "stable_charges": [2, 1, 0], "further_charges_may_be_stable": true, "transition_levels": [{"charges": "+2/+1", "above_valence_band_eV": 5.01, "below_conduction_band_eV": 1.97}, {"charges": "+1/0", "above_valence_band_eV": null, "below_conduction_band_eV": null}], "formation_energy_with_fermi_level_at_valence_band_top_eV": {"+2": -3.27, "+1": 1.75, "0": null}, "formation_energy_with_fermi_level_in_mid_gap_eV": 3.71, "growth_for_these_energies": {"favours_the_defect": "most", "chemical_potentials_from_elements_at_0_K_eV": {"Mg": -1.35}, "in_equilibrium_with": ["the phases into which the crystal would decompose, in its place", "elemental Si", "solid Mg₁₄Si₅O₂₄", "solid MgSiO₃ from the Materials Project"]}, "opposite_growth": {"chemical_potentials_from_elements_at_0_K_eV": {"Mg": -4.92}, "in_equilibrium_with": ["the phases into which the crystal would decompose, in its place", "O₂ gas at 1000 K and 1 bar", "solid Mg₁₄Si₅O₂₄", "solid MgSiO₃ from the Materials Project"], "adds_to_formation_energy_eV": 3.56}, "unpaired_electrons": {"+2": 0, "+1": 1}, "capture_of_a_carrier": {"charge_before": 1, "captures": "hole", "zero_phonon_line_eV": 5.02, "relaxation_energy_eV": null, "mean_phonon_energy_meV": null, "huang_rhys_factor": null, "classical_barrier_to_nonradiative_capture_eV": null, "emission_peak_if_radiative_eV": null, "emission_width_at_300_K_eV": null}}, "structure": {"origin_choice": 2, "cell": {"a": 8.061}, "sites": [["Mg", "16c", 0, 0, 0], ["Si", "8b", 0.375, 0.375, 0.375], ["O", "32e", 0.2558, 0.2558, 0.2558]], "relaxed_in": "r²SCAN", "starting_structure": "a calculated one from the Materials Project"}, "ground_state": {"method": "r²SCAN", "program": "our DFT code", "energy_above_hull_meV_per_atom": 55, "magnetic_order": "none"}, "notes_on_the_results": {"notes": ["Aligned by the mean electrostatic potential, HSE06's valence-band top lies 0.89 eV below r²SCAN's, and its conduction-band bottom 0.13 eV above r²SCAN's, whose gap is 5.95 eV with the supercell's settings. Unless it is said below, a deep level stays put while those edges move, so its depth changes by that edge's shift.", "The level (+1/0) isn't given: a further electron may well be held like the one before it, but this method can't show how deeply. It isn't known whether the defect can turn negative.", "At a charge of +2, it has 5 O at 1.80 to 2.11 Å, and one Si atom has moved 1.4 Å away from it. At a charge of +1, with one unpaired electron and 67% of the atoms' spin on one Si and two O, it has 5 O at 1.80 to 2.05 Å, and one Si atom has moved 1.2 Å away from it.", "At a charge of 0 it or the atoms near it can rearrange, but the best such structure that was found misses being stable by 0.75 eV where it comes nearest: it has 4 O at 1.87 to 2.20 Å, and one Mg atom has moved 1.3 Å away from it.", "Lower forms of this crystal don't count as competing phases. So where a listed phase is only such a form with defects in it, as judged by its atoms' distances to their neighbours, its energy is raised by this crystal's height above that form. These energies put the crystal 27 meV per atom above its competing phases of other formulas, which is within the functional's error, so it is taken as level with them, which narrows the chemical potentials' range or fixes them. From its element at 0 K, whatever else that would form, it costs 1.35 eV less.", "At a charge of +1 the defect can capture a hole from the valence-band top, which frees 5.02 eV. The energy that the atoms then give to phonons is too sensitive to the small forces that were left on the initial structure, so it isn't given, and nor is what follows from it. Any error in HSE06's gap passes into these energies. The hole is taken from its band's edge, though by this method it first traps itself in this crystal, by 0.84 eV, which would lower the zero-phonon line by as much.", "These further numbers aren't settled. By r²SCAN's own states, at +2, +1 and 0, (+1/0) lies 0.65 eV inside the conduction band.", "These numbers aren't settled, and are only for information. With the Fermi level at the valence-band top, the formation energy came out at 8.63 eV or less at a charge of 0. A bound isn't a run's energy, but that of the next charge with a weakly bound carrier added.", "O₂ is taken as no richer than at 1000 K and 1 bar, and all else is at 0 K. With the Fermi level less than 1.64 eV above the valence-band top its energy is below zero, so it would form until it had pushed the Fermi level back.", "The remaining notes are on the crystal's structure and ground state.", "The crystal lies 55 meV per atom above another structure of this formula, a measured one (COD 9014297) in space group Pnma."]}, "run_times": {"this_property": ["Our DFT code, r²SCAN single point (14 atoms, 4×4×4 k-mesh): 2 s on 4 vCPUs (AMD EPYC 9R45).", "Our DFT code, HSE06 single point with band energies (14 atoms, 4×4×4 k-mesh, bands at 1 k-point): 18 s on 16 vCPUs (AMD EPYC).", "Our DFT code, r²SCAN single point with band energies (14 atoms, 5×5×5 k-mesh, bands at 4 k-points): 6 s on 4 vCPUs (AMD EPYC).", "Our DFT code, r²SCAN DFPT Γ-point phonons, permittivity and Born charges with their ground state (14 atoms, 4×4×4 k-mesh, further k-points of its own for the field's response): 22 s on 4 vCPUs (AMD EPYC 9R45).", "pydefect, finite-size charge corrections, 10 runs: 2 to 3 s each on 4 vCPUs (AMD EPYC), summing to 22 s.", "Its runs, timed or not, include those on the perfect crystal, and any on an element, but not those behind its hull of competing phases."]}}